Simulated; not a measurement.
{"formula": "EuDyCuS3", "space_group": "Pnma", "property": "relaxed structure and formation energy", "method": {"name": "r²SCAN", "program": "our DFT code", "known_error": "On compounds of trivalent lanthanides with 4f in the core in our tests, it missed measured volumes by 1.5% and five formation enthalpies by 0.1 eV per atom on average. Its competing phases and elements may have used one too. Put on one zero, their energies agreed within 0.13 meV per atom in nine of ten, but about one magnetic run in fifty ended in another state."}, "notes": ["A learned potential took the relaxation's first steps, and DFT finished it. No distortion of lower symmetry was looked for, except any that an order of spins or orbitals brings, so the crystal may be unstable against one.", "The hull is built from a list of measured and predicted phases of these elements, in the same method. Most of those were relaxed by a learned potential and then loosely by DFT, which in a few left the potential's cell as it was.", "A label such as S1 counts that element's sites, in the structure's order.", "Dy is calculated as trivalent, with its 4f electrons held in the core, so their moment and levels are left out. Its PAW file is pslibrary's, regenerated with an added f projector that was set by agreement with VASP.", "r²SCAN can choose the wrong magnetic order, or give one to a crystal that really has none."], "caution": "Some of these results are doubtful; see the notes after them.", "structure": {"cell": {"a": 10.229, "b": 3.897, "c": 12.779}, "sites": [["Eu", "4c", 0.2202, 0.25, 0.0005], ["Dy", "4c", 0.4802, 0.25, 0.7596], ["Cu", "4c", 0.2684, 0.25, 0.275], ["S", "4c", 0.0975, 0.25, 0.3933], ["S", "4c", 0.2351, 0.25, 0.6708], ["S", "4c", 0.4511, 0.25, 0.3826]], "relaxed_in": "r²SCAN", "before_relaxation": {"source": "a calculated one from the Materials Project", "space_group": "Pnma", "cell": {"a": 10.228, "b": 3.904, "c": 12.803}, "sites": [["Eu", "4c", 0.2272, 0.25, 0.0004], ["Dy", "4c", 0.4857, 0.25, 0.7571], ["Cu", "4c", 0.2629, 0.25, 0.2765], ["S", "4c", 0.0894, 0.25, 0.3934], ["S", "4c", 0.2394, 0.25, 0.6707], ["S", "4c", 0.4459, 0.25, 0.3855]]}}, "values": {"formation_energy_eV_per_atom": -1.944, "energy_above_hull_meV_per_atom": 0, "band_gap_eV": 0.16, "gap_is_direct": true, "least_direct_gap_eV": 0.16, "density_g_per_cm3": 6.18, "volume_Å3_per_atom": 21.23, "magnetic_order_without_the_4f_moments_of_Dy": "antiferromagnetic", "kind_of_order_is_decided_in_this_method": false, "net_moment_without_the_4f_moments_of_Dy_μB_per_formula_unit": 0.0, "dimensions_of_bonding": 3, "is_polar": false, "nearest_neighbours_Å": {"Cu–S": 2.31, "Dy–S": 2.71, "Eu–S": 2.96}, "neighbours": {"Eu": "7 S at 2.96 to 3.13 Å", "Dy": "6 S (2 at 2.71, 1 at 2.75 and 3 at 2.76 Å) and 4 Cu (2 at 3.21 and 2 at 3.26 Å) [DyS₆ octahedron, angles 88 to 94°]", "Cu": "4 S (1 at 2.31, 1 at 2.32 and 2 at 2.36 Å) and 4 Dy (2 at 3.21 and 2 at 3.26 Å) [CuS₄ tetrahedron, angles 103 to 111°]", "S1": "1 Cu at 2.31 Å, 2 Dy at 2.71 Å and 2 Eu at 3.03 Å", "S2": "2 Cu at 2.36 Å (111° apart), 2 Dy at 2.75 and 2.76 Å and 2 Eu at 2.96 Å", "S3": "1 Cu at 2.32 Å, 2 Dy at 2.76 Å and 3 Eu (2 at 3.02 and 1 at 3.13 Å)"}, "shortest_distances_of_other_pairs_Å": {"Eu–Cu": 3.48, "Eu–Eu": 3.9, "Dy–Dy": 3.9, "Cu–Cu": 3.9}, "lowest_mixture_of_other_formulas": [{"formula": "EuDy2S4", "space_group": "Pnma", "share_of_atoms": 0.389, "formation_energy_eV_per_atom": -2.45, "structure_is_from": "the Materials Project"}, {"formula": "Eu2CuS3", "space_group": "Pnma", "share_of_atoms": 0.333, "formation_energy_eV_per_atom": -1.831, "structure_is_by_analogy": true}, {"formula": "DyCuS2", "space_group": "P2_1/c", "share_of_atoms": 0.222, "formation_energy_eV_per_atom": -1.614, "structure_is_by_analogy": true}, {"formula": "Cu", "share_of_atoms": 0.056}], "energy_above_that_mixture_meV_per_atom": -23}, "notes_on_the_results": {"notes": ["Through its 7 S, Eu shares faces with 2 Eu, edges with 2 Eu, 4 Dy and 3 Cu, and corners with 6 Dy and 3 Cu. Through its 6 S, Dy shares edges with 4 Eu, 2 Dy and 4 Cu, and corners with 6 Eu and 2 Dy (Dy–S–Dy 137°). Through its 4 S, Cu shares edges with 3 Eu and 4 Dy, and corners with 3 Eu and 2 Cu (Cu–S–Cu 111°).", "The formation energy is relative to distorted bcc Eu (antiferromagnetic in r²SCAN), hcp Dy (taken without spin, though weak 5d moments would lower that metal by about 20 meV per atom in r²SCAN with 4f frozen), fcc Cu and orthorhombic S₈.", "Another structure of this formula, one built by analogy with a form of EuTmCuS₃, in space group Cmcm, lies 3 meV per atom above the crystal, which counts as a tie, and has nearly the same volume.", "The relaxed crystal is itself among the listed phases, one from the Materials Project, and the Materials Project or the COD lists a sample in its space group.", "Holding 4f in the core leaves false steps in formation energy from one lanthanide to the next. The energy above the hull mostly cancels these steps. r²SCAN can make the volume of a compound of divalent Eu 5% too small. A frozen 4f shell overstates the lanthanides' contraction. In our r²SCAN tests against measured cells, insulators' volumes were typically 2% too large with Pr or Nd and 1 to 2% too small with Dy to Tm, against 0.5% too large with Y, La or Lu.", "The magnetic order is undecided, since the lowest states are too close to rank with confidence.", "The band gap is direct, at Γ. The valence bands are as high at the zone-boundary point k = (0.5, 0, 0), to within 0.01 eV. r²SCAN puts europium's filled 4f states too high, so the real gap may be much wider than r²SCAN's. Here k is in the reciprocal axes of the conventional cell."]}, "run_times": {"relaxation_and_ground_state": ["The learned potential PET-OMat, first guess at the structure, which DFT may not use (24 atoms): 8 s on 4 vCPUs (Intel Xeon).", "Our DFT code, r²SCAN single point (24 atoms, 20 k-points, spin-polarised): 65 s on 4 vCPUs (AMD EPYC).", "Our DFT code, r²SCAN single point, 17 runs (spin-polarised): from 16 s (24 atoms, 40 k-points, light settings) to 1.8 min (96 atoms, 12 k-points, light settings) on 16 vCPUs (AMD EPYC), summing to 11 min.", "Our DFT code, r²SCAN relaxation (24 atoms, 84 k-points, spin-polarised, 6 steps): 57 s on 16 vCPUs (AMD EPYC).", "Our DFT code, r²SCAN single point with band energies, 2 runs (24 atoms, 84 k-points, spin-polarised): 56 s (bands at 15 k-points) and 2.5 min (bands at 75 k-points) on 16 vCPUs (AMD EPYC).", "Together these used 4.2 vCPU-hours."]}}